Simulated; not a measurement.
{"formula": "Au7Bi2", "space_group": "R-3m", "property": "relaxed structure and formation energy", "method": {"name": "r²SCAN", "program": "dft", "known_error": "On compounds other than oxides and halides in our tests, it missed measured formation enthalpies by 0.06 eV per atom and volumes by 1.6% on average. Its competing phases and elements may have used any of our builds. Put on one zero, their energies agreed within 0.13 meV per atom in nine of ten, but about one magnetic run in fifty ended in another state."}, "notes": ["A learned potential took the relaxation's first steps, and DFT finished it. No distortion of lower symmetry was looked for, except any that an order of spins or orbitals brings, so the crystal may be unstable against one.", "The hull is built from a list of measured and predicted phases of these elements, in the same method. Most of those were relaxed by a learned potential and then loosely by DFT, which in a few left the potential's cell as it was.", "In our tests the cohesive energies of 22 transition metals missed by 0.4 eV per atom on average, and a compound carries its elements' errors in proportion.", "The states at the Fermi level are averaged over about 0.1 eV.", "A label such as Au1 counts that element's sites, in the structure's order.", "The formation energy is relative to fcc Au and rhombohedral Bi.", "Our list of phases has no other structure of this formula, so none was compared."], "values": {"formation_energy_eV_per_atom": 0.042, "energy_above_hull_meV_per_atom": 47, "cohesive_energy_eV_per_atom": 3.13, "band_gap_eV": 0.0, "states_at_fermi_level_per_eV_per_atom": 0.18, "unenhanced_sommerfeld_coefficient_mJ_per_K2_per_mol_of_atoms": 0.43, "density_g_per_cm3": 15.66, "volume_Å3_per_atom": 21.18, "magnetic_order": "none", "formation_energy_with_spin_orbit_eV_per_atom": 0.063, "band_gap_with_spin_orbit_eV": 0.0, "states_at_fermi_level_with_spin_orbit_per_eV_per_atom": 0.23, "dimensions_of_bonding": 3, "is_polar": false, "nearest_neighbours_Å": {"Au–Au": 2.78, "Au–Bi": 3.18}, "neighbours": {"Au1": "6 Au at 2.84 Å and 6 Bi at 3.35 Å [icosahedron]", "Au2 and Au3": "9 Au (6 at 2.78 to 2.89 and 3 at 3.25 Å) and 3 Bi at 3.29 Å", "Au4": "8 Au (2 at 2.78, 2 at 2.80 and 4 at 2.81 Å)", "Au5": "7 Au at 2.79 to 2.89 Å and 5 Bi (2 at 3.18, 2 at 3.35 and 1 at 3.53 Å) [icosahedron]", "Bi1": "12 Au (6 at 3.18, 3 at 3.35 and 3 at 3.53 Å) and 4 Bi (1 at 3.31 and 3 at 3.64 Å)", "Bi2": "12 Au (6 at 3.29 and 6 at 3.35 Å) and 1 Bi at 3.31 Å"}, "lowest_mixture_of_other_formulas": [{"formula": "Au", "share_of_atoms": 0.556}, {"formula": "AuBi", "space_group": "P6_3/mmc", "share_of_atoms": 0.444, "formation_energy_eV_per_atom": -0.012, "structure_is_from": "Alexandria"}], "energy_above_that_mixture_meV_per_atom": 47}, "structure": {"cell": {"a": 5.625, "c": 41.733}, "sites": [["Au", "3a", 0, 0, 0], ["Au", "6c", 0, 0, 0.1125], ["Au", "6c", 0, 0, 0.2212], ["Au", "9d", 0.5, 0, 0.5], ["Au", "18h", 0.1653, 0.8347, 0.7222], ["Bi", "6c", 0, 0, 0.3531], ["Bi", "6c", 0, 0, 0.4325]], "relaxed_in": "r²SCAN", "before_relaxation": {"source": "a calculated one from the Alexandria database", "space_group": "R-3m", "cell": {"a": 5.666, "c": 42.268}, "sites": [["Au", "3a", 0, 0, 0], ["Au", "6c", 0, 0, 0.1124], ["Au", "6c", 0, 0, 0.2214], ["Au", "9d", 0.5, 0, 0.5], ["Au", "18h", 0.1654, 0.8346, 0.7221], ["Bi", "6c", 0, 0, 0.3496], ["Bi", "6c", 0, 0, 0.4314]]}}, "notes_on_the_results": {"notes": ["The values with spin–orbit coupling rest on a further run, with no atom moved. All the others leave it out. In our tests on four compounds of Pb, formation energies lay 0.12 eV per atom below measured enthalpies on average without the coupling, and 0.03 below with it. The coupling's change in the states at the Fermi level is only rough, above all near a band's edge, since its tetrahedra aren't corrected for the bands' curvature. The states vary steeply with energy near the Fermi level, so their average can be far from the density at that level itself.", "The relaxed crystal is itself among the listed phases, one from Alexandria.", "No lower state came from starting with parallel or opposed spins.", "It has no gap, as the valence and conduction bands overlap, by at least 0.50 eV.", "With spin–orbit coupling it has no gap, as the valence and conduction bands overlap by at least 0.18 eV. Without it there is none, as they overlap by at least 0.50 eV. The two overlaps come from different k-points, so a change in them needn't all be the coupling's."]}, "run_times": {"relaxation_and_ground_state": ["The learned potential PET-MAD, first guess at the structure, which DFT may not use (18 atoms): 9 s on 4 vCPUs (AMD EPYC).", "r²SCAN single point, 4 runs (18 atoms): from 23 s (100 k-points, light settings) to 39 s (32 k-points, spin-polarised) on 4 vCPUs (Intel Xeon), summing to 1.9 min.", "r²SCAN single point, 10 runs: from 7 s (18 atoms, 100 k-points, spin-polarised, light settings) to 81 s (36 atoms, 50 k-points, spin-polarised, light settings) on 16 vCPUs, summing to 4.6 min.", "r²SCAN relaxation (18 atoms, 98 k-points, 7 steps): 21 s on 16 vCPUs (Intel Xeon).", "r²SCAN single point with band energies, 4 runs (18 atoms, 121 k-points): from 24 s (bands at 50 k-points) to 2.3 min (bands at 268 k-points) on 16 vCPUs (Intel Xeon), summing to 3.7 min.", "r²SCAN single point with density of states (18 atoms, 50 k-points, 400-point k-mesh for the density of states): 6 s on 16 vCPUs (AMD EPYC).", "r²SCAN+SOC single point with density of states (18 atoms, 50 k-points, 400-point k-mesh for the density of states): 5.6 min on 16 vCPUs (Intel Xeon).", "r²SCAN+SOC single point with band energies (18 atoms, 50 k-points, bands at 10 k-points): 33 s on 16 vCPUs (Intel Xeon).", "Together these used 4.1 vCPU-hours."]}}